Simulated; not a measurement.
{"series": "Loss of an alkene from X in SX2, in the gas", "what_changes": "the ligand X", "about": "These values are gathered from the members' own records, and the series may have further members that aren't given here. A pair of members is compared in the methods that have both. The methods disagree on it if two put it in opposite orders, each by more than any stated margin, and it's otherwise too close to tell if one is within that margin. Signs are counted likewise. A percentage is null where the mean size is within the margin. Agreement between methods doesn't show that they're right.", "quantities": [{"quantity": "the reaction's enthalpy at 298 K, in kJ/mol", "methods_and_checks": ["Single points, in Gaussian bases, on PBE0-D3(BJ) structures, with shared vibrational and spin–orbit terms. CCSD(T) is in a triple-zeta basis, with MP2's correction to quadruple zeta. A member may never have been made. The check that follows covers only the members that are marked as within it. On 16 measured enthalpies of reductive elimination (of H2, CH4, SiH4 or a halogen, mostly from groups 13 and 14), ωB97M-V is off by a mean of 11 kJ/mol (3.7%), and passes the marks that were set beforehand."], "members": [{"member": "S(NEtMe)2 (X = NEtMe, ethylmethylamido)", "ωB97M-V": 82.2, "PBE0-D3(BJ)": 95.1, "r²SCAN-D4": 87.2, "ωB97M(2)": 85.5, "CCSD(T)": 80.6}, {"member": "S(NEt2)2 (X = NEt2, diethylamido)", "ωB97M-V": 78.8, "PBE0-D3(BJ)": 90.3, "r²SCAN-D4": 81.7, "ωB97M(2)": 80.7, "CCSD(T)": 76.0}, {"member": "S(OEt)2 (X = OEt, ethoxo)", "ωB97M-V": 70.6, "PBE0-D3(BJ)": 82.1, "r²SCAN-D4": 78.0, "ωB97M(2)": 74.3, "CCSD(T)": 68.1}, {"member": "S(OiPr)2 (X = OiPr, isopropoxo)", "ωB97M-V": 76.6, "PBE0-D3(BJ)": 83.7, "r²SCAN-D4": 81.0, "ωB97M(2)": 80.6, "CCSD(T)": 75.6}, {"member": "S(OtBu)2 (X = OtBu, tert-butoxo)", "ωB97M-V": 76.8, "PBE0-D3(BJ)": 79.4, "r²SCAN-D4": 79.9, "ωB97M(2)": 80.9, "CCSD(T)": 76.9}], "agreement": {"margin": 4.0, "all methods": {"on_each_member's_sign": {"agree": 5, "disagree": 0}, "on_each_pair's_order": {"agree": 2, "disagree": 0, "too_close_to_tell": 8}}, "PBE0-D3(BJ) against ωB97M-V": {"on_each_member's_sign": {"agree": 5, "disagree": 0}, "on_each_pair's_order": {"agree": 4, "disagree": 0, "too_close_to_tell": 6}, "mean_difference": 9.12, "mean_absolute_difference_as_percent_of_the_mean_size": 11.8, "mean_absolute_difference_in_changes_between_members_as_percent_of_their_mean_size": 98.4}, "r²SCAN-D4 against ωB97M-V": {"on_each_member's_sign": {"agree": 5, "disagree": 0}, "on_each_pair's_order": {"agree": 3, "disagree": 0, "too_close_to_tell": 7}, "mean_difference": 4.56, "mean_absolute_difference_as_percent_of_the_mean_size": 5.9, "mean_absolute_difference_in_changes_between_members_as_percent_of_their_mean_size": 42.9}, "ωB97M(2) against ωB97M-V": {"on_each_member's_sign": {"agree": 5, "disagree": 0}, "on_each_pair's_order": {"agree": 6, "disagree": 0, "too_close_to_tell": 4}, "mean_difference": 3.4, "mean_absolute_difference_as_percent_of_the_mean_size": 4.4, "mean_absolute_difference_in_changes_between_members_as_percent_of_their_mean_size": 20.1}, "CCSD(T) against ωB97M-V": {"on_each_member's_sign": {"agree": 5, "disagree": 0}, "on_each_pair's_order": {"agree": 5, "disagree": 0, "too_close_to_tell": 5}, "mean_difference": -1.56, "mean_absolute_difference_as_percent_of_the_mean_size": 2.1, "mean_absolute_difference_in_changes_between_members_as_percent_of_their_mean_size": 28.7}}}, {"quantity": "the saddle point's enthalpy over the separate reactants at 298 K, in kJ/mol", "methods_and_checks": ["Single points, in Gaussian bases, on PBE0-D3(BJ) structures, with shared vibrational and spin–orbit terms. CCSD(T) is in a triple-zeta basis, with MP2's correction to quadruple zeta. A member may never have been made. The check that follows covers only the members that are marked as within it. A check on 9 measured activation energies (of β-hydride elimination from alkyls of B, Al and Ga, and of the decay of SiH4, Si2H6 and GeH4) missed its marks, as only 5 gave a saddle in PBE0. With ωB97M-V added for such saddles, 9 of the same cases give one, and ωB97M-V is off by a mean of 10 kJ/mol (6.3%), and most on Si2H6, whose saddle lies under its products. Its changes between like molecules are 83% off, and too few are clear for a verdict."], "members": [{"member": "S(NEtMe)2 (X = NEtMe, ethylmethylamido)", "ωB97M-V": 284.5, "PBE0-D3(BJ)": 276.0, "r²SCAN-D4": 262.4, "ωB97M(2)": 283.2, "CCSD(T)": 279.1}, {"member": "S(NEt2)2 (X = NEt2, diethylamido)", "ωB97M-V": 282.3, "PBE0-D3(BJ)": 273.5, "r²SCAN-D4": 259.9, "ωB97M(2)": 280.5, "CCSD(T)": 276.4}, {"member": "S(OEt)2 (X = OEt, ethoxo)", "note": "PBE0-D3(BJ) gave no saddle here that could be followed down to both sides, so for this barrier the structures and vibrations of the saddle and the reactants are ωB97M-V's.", "ωB97M-V": 245.3, "PBE0-D3(BJ)": 227.2, "r²SCAN-D4": 202.0, "ωB97M(2)": 245.5, "CCSD(T)": 241.0}, {"member": "S(OiPr)2 (X = OiPr, isopropoxo)", "ωB97M-V": 236.2, "PBE0-D3(BJ)": 210.2, "r²SCAN-D4": 181.4, "ωB97M(2)": 236.0, "CCSD(T)": 228.9}, {"member": "S(OtBu)2 (X = OtBu, tert-butoxo)", "ωB97M-V": 217.3, "PBE0-D3(BJ)": 194.9, "r²SCAN-D4": 172.2, "ωB97M(2)": 221.0, "CCSD(T)": 220.8}], "agreement": {"margin": 4.0, "all methods": {"on_each_member's_sign": {"agree": 5, "disagree": 0}, "on_each_pair's_order": {"agree": 9, "disagree": 0, "too_close_to_tell": 1}}, "PBE0-D3(BJ) against ωB97M-V": {"on_each_member's_sign": {"agree": 5, "disagree": 0}, "on_each_pair's_order": {"agree": 9, "disagree": 0, "too_close_to_tell": 1}, "mean_difference": -16.8, "mean_absolute_difference_as_percent_of_the_mean_size": 6.6, "mean_absolute_difference_in_changes_between_members_as_percent_of_their_mean_size": 26.9}, "r²SCAN-D4 against ωB97M-V": {"on_each_member's_sign": {"agree": 5, "disagree": 0}, "on_each_pair's_order": {"agree": 9, "disagree": 0, "too_close_to_tell": 1}, "mean_difference": -37.5, "mean_absolute_difference_as_percent_of_the_mean_size": 14.8, "mean_absolute_difference_in_changes_between_members_as_percent_of_their_mean_size": 48.8}, "ωB97M(2) against ωB97M-V": {"on_each_member's_sign": {"agree": 5, "disagree": 0}, "on_each_pair's_order": {"agree": 9, "disagree": 0, "too_close_to_tell": 1}, "mean_difference": 0.12, "mean_absolute_difference_as_percent_of_the_mean_size": 0.6, "mean_absolute_difference_in_changes_between_members_as_percent_of_their_mean_size": 6.9}, "CCSD(T) against ωB97M-V": {"on_each_member's_sign": {"agree": 5, "disagree": 0}, "on_each_pair's_order": {"agree": 9, "disagree": 0, "too_close_to_tell": 1}, "mean_difference": -3.88, "mean_absolute_difference_as_percent_of_the_mean_size": 2.1, "mean_absolute_difference_in_changes_between_members_as_percent_of_their_mean_size": 12.9}}}]}